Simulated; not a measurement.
{"formula": "Co4Zn3", "space_group": "I4/mmm", "property": "optical response and colour of a metal", "method": {"name": "r²SCAN", "program": "dft", "known_error": "In our tests on 21 metals, its reflectance near 633 nm missed the measured one by 4 percentage points in the median, but by 19 to 28 in copper, TiN and AuAl₂, and in an earlier test by 38 in VN."}, "notes": ["The spectrum is that of independent particles, without local fields or spin–orbit coupling. The free electrons' damping isn't calculated, but taken as 0.1 eV. The transitions between bands are smeared by 0.1 eV, and their lifetimes, which would smooth peaks and dips, are left out.", "A reflectance is a flat surface's at normal incidence, and the colour is that of its mirror reflection in daylight. They and ε are means over polarisations. The film is free-standing and has that mean ε, and the sunlight is AM1.5G. The sphere is far smaller than the wavelength, and a value for a range is a mean over photon energy. The dip is the lowest clear local minimum from 390 to 750 nm, and its place is only rough.", "These are the figures of the magnetic order that is given, and can change much with that order. The plasma energy and colour can be far off if the moments are false.", "The lowest plasmon is taken as the first energy at which ε₁ rises through zero with an ε₂ under 2, or under 5 if that zero is sharp. The strongest peak of energy loss can lie far higher. Over 8 eV ε₁ often grazes zero, so the plasmon can be many eV wide, and another zero could have counted. Its energy hasn't been tested against measurement.", "The remaining notes are on the crystal's structure and ground state.", "r²SCAN puts the magnetic metals Cr, Fe and Co too low in energy beside many of their compounds, so one that has been made can seem unstable, most of all where that element is among its competing phases.", "r²SCAN can give a metal moments that are too large, or that the real one lacks, and can choose the wrong order."], "structure": {"cell": {"a": 2.627, "c": 24.105}, "sites": [["Co", "4e", 0, 0, 0.1358], ["Co", "4e", 0, 0, 0.4268], ["Zn", "2a", 0, 0, 0], ["Zn", "4e", 0, 0, 0.2912]], "relaxed_in": "r²SCAN", "starting_structure": "a calculated one from the Alexandria database"}, "values": {"unscreened_plasma_energy_of_free_electrons_eV": 6.7, "least_unscreened_plasma_energy_over_polarisations_eV": 5.86, "polarisation_of_plasmon_and_onset": "across c", "lowest_plasmon_eV": 13.3, "interband_onset_eV": null, "reflectance_percent": {"450 nm": 54, "550 nm": 66, "633 nm": 67, "650 nm": 67}, "permittivity_at_633_nm": {"ε1": -12, "ε2": 24}, "dip_in_reflectance": {"wavelength_nm": 400, "reflectance_percent": 50}, "interband_ε2": {"0.5 eV": 53, "0.75 eV": 38, "1 eV": 26, "1.25 eV": 25, "1.5 eV": 26, "2 eV": 22, "3 eV": 12, "5 eV": 7.1}, "plasmonic_quality_−ε1/ε2_at_633_nm": 0.51, "colour_CIELAB": {"L*": 85, "a*": -1, "b*": 10, "C*": 10}, "sunlight_absorbed_by_an_opaque_piece_percent": 31, "daylight_through_a_10_nm_film_percent": 24, "width_of_hyperbolic_range_eV": 0.0, "absorption_of_a_small_sphere_in_water_um2_per_um3": {"400 to 700 nm": 17, "700 to 1350 nm": 4.3}, "mean_interband_ε2_from_800_to_2500_nm": 31}, "ground_state": {"method": "r²SCAN", "program": "dft", "energy_above_hull_meV_per_atom": 58, "magnetic_order": "ferromagnetic"}, "notes_on_the_results": {"notes": ["The free electrons' plasma energy is 6.70 eV (7.1 across c and 5.9 along c). The plasmon is given for light polarised across c, where the crystal conducts best. That polarisation's ε₁ first rises through zero at 5.03 eV, but with an ε₂ of 7.4 that is too damped to count as a plasmon. The lowest zero that is sharp, or has little loss, is the plasmon at 13.30 eV.", "Up to 8 eV, the mean ε₂ of the transitions between bands has a local peak of 9.4 at 5.5 eV. For light polarised across c, the ε₂ of the transitions between bands is already over 1 at 0.3 eV, the lowest energy that is looked at, so no onset is given. A clear window, in which it stays under 1 just above the plasmon, is looked for only where the plasmon lies under 5 eV.", "At 633 nm, depending on the polarisation, it reflects 66% across c and 69% along c, a contrast of 3 points.", "The absorption of a small sphere of it in water has no strong, clear peak between 0.5 and 5 eV, but rises to 65 μm² per μm³ by 5 eV. The sphere's plasmon needs ε₁ near −3.5 and a small ε₂.", "From 5.03 eV to 5.29 eV, ε₁ is negative for one polarisation and positive for another. But to count as hyperbolic it has to be larger in size than ε₂ in both, and no such range is 0.05 eV wide. Within that stretch it comes nearest at 5.16 eV, where ε is 0.43 + 8.2i across c and −2.0 + 7.3i along c."]}, "run_times": {"this_property": ["r²SCAN single point with independent-particle optics (7 atoms, 1,600 k-points, 106 bands, k·p interpolation between the k-points, spin-polarised): 4.0 min on 4 vCPUs (AMD EPYC)."]}}